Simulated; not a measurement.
{"formula": "NiAlIO6", "space_group": "P4_2nm", "property": "a calculation that gave no result", "of": {"calculation": "magnetocrystalline anisotropy", "settings": {"functional": "r2SCAN", "self-consistent": false}}, "method": {"name": "magnetocrystalline anisotropy, for the crystal as relaxed in r²SCAN", "program": "dft"}, "notes": ["The remaining notes are on the crystal's structure and ground state.", "r²SCAN can choose the wrong magnetic order, or give one to a crystal that really has none."], "caution": "The crystal's structure or ground state is in some doubt; see the notes after the results.", "structure": {"cell": {"a": 4.525, "c": 8.83}, "sites": [["Ni", "2a", 0, 0, 0], ["Al", "2a", 0, 0, 0.328], ["I", "2a", 0, 0, 0.6648], ["O", "4c", 0.1864, 0.1864, 0.4986], ["O", "4c", 0.1996, 0.1996, 0.8215], ["O", "4c", 0.2039, 0.2039, 0.1725]], "relaxed_in": "r²SCAN", "starting_structure": "a calculated one from the Alexandria database"}, "ground_state": {"method": "r²SCAN", "program": "dft", "energy_above_hull_meV_per_atom": 0, "magnetic_order": "antiferromagnetic"}, "notes_on_the_results": {"notes": ["The anisotropy is not settled, since the spins' response to spin–orbit coupling comes out unstable. An unstable response may be the method's fault, or the calculated collinear order may be no minimum.", "The remaining notes are on the crystal's structure and ground state.", "Without a U, the gap in r²SCAN of a compound with moments on an open d shell can be several times too narrow."]}, "run_times": {"this_calculation": ["r²SCAN single point with force-theorem magnetic anisotropy, stopped by an error, 3 runs (36 atoms, 45 k-points, spin-polarised): 2.4 to 4.4 min each on 16 vCPUs (Intel Xeon), summing to 9.2 min."]}}